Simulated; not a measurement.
{"material": "amorphous SiO₂/largely crystalline HfO₂ with an oxide layer of 50% Lu and 50% Sr", "family": "dipole layers between amorphous silica and largely crystalline hafnia", "design": {"dopant": "Sr", "codopant": "Lu", "share": 50}, "added_cations_1e14_per_cm2": {"Lu": 3.63, "Sr": 3.63}, "method": "Learned potentials made this structure. NEP89 quenched the two films, and PET-MAD relaxed them, and then, with every mass set to 25 u, melted the middle of the stack at 5000 K, held it at 3200 K for 4.5 ps, cooled it to 1400 K in 9 ps and then to 100 K, and relaxed it. r²SCAN at 500 eV (PAW, Γ point, dipole correction) then relaxed it for up to 12 steps, towards 0.12 eV/Å. Atoms tagged 0 stayed where the potentials put them, and those tagged 2 moved as one body. The undoped stacks' and crystalline oxides' values were calculated beforehand in the DFT code, with the same PAW files. A threshold shift is the vacuum step of a blank, which is the same stack with a layer of HfO₂, less this stack's.", "check_against_measurements": "This method missed its check: for six elements, differences between mean shifts were 0.32 V off, where 0.25 was allowed and predicting no change gives 0.44. That supports a large change's direction, and not its size. The other quantities are unchecked. No measured shift was compared for Lu. Measured with Sr alone, in other stacks: the most negative of five caps of unknown dose (Kirsch et al., Applied Physics Letters, 2008), whose shifts were 0.25 to 0.6 V in size (Sivasubramani et al., VLSI Symposium 2007).", "limits": "There is no silicon channel, gate metal or fixed charge, and the layer was put at the interface by hand. The potentials have no explicit long-range electrostatics. PET-MAD's energies favour large dipoles more than r²SCAN's do, so it probably exaggerates differences between layers. The slab's free faces can set its gap. The melt's height is fixed by an assumed volume for each oxide, which the added thickness mostly repeats.", "note": "This is one small glass. Its step scatters from glass to glass by 0.6 to 1.2 V, depending on the layer, so only the mean of many is a prediction. A state's shares are as the DFT code divides it among the atoms, and another division would give other shares.", "zero_of_the_shifts": "The blank only adds HfO₂ to HfO₂, which should shift nothing, yet its vacuum step lies 0.26 ± 0.05 V from that of the stack with no layer, for an unknown cause. So the zero of these shifts is unsure by about that much, and those from the blank were mostly more negative than the measured ones.", "threshold_shift_of_all_cells_V": {"mean": -0.801, "standard_error": 0.08, "cells": 128, "mean_from_the_stack_with_no_layer": -0.537}, "r2SCAN": {"vacuum_step_hafnia_less_silica_eV": -1.45, "slab_gap_eV": 3.562, "highest_filled_state_shares": {"O": 0.94, "Si": 0.03, "Hf": 0.0, "Sr": 0.0, "Lu": 0.03}, "lowest_empty_state_shares": {"O": 0.61, "Si": 0.02, "Hf": 0.17, "Sr": 0.16, "Lu": 0.03}, "threshold_shift_V": 0.654, "largest_force_left_eV_per_angstrom": 0.282, "dopants": {"Lu": {"effective_coordination_number": 5.34, "oxygen_bond_angstrom": 2.208, "share_of_its_oxygens_on_Si": 0.44, "share_of_its_oxygens_on_Hf": 0.67}, "Sr": {"effective_coordination_number": 4.27, "oxygen_bond_angstrom": 2.484, "share_of_its_oxygens_on_Si": 0.71, "share_of_its_oxygens_on_Hf": 0.29}}, "Si_O_Si_bridges": 42, "oxygens_on_one_Si": 12, "O_O_bonds": 0}, "structure_from_the_learned_potentials": {"cell_angstrom": [10.5, 10.5, 29.0], "elements": "O Si O O Si O O O Si O O O Si Si O O Si O O Si Si Si O O O O O O O Si Si O O Si O Si Si O Si O O O O O O O Si O O Si O Si O Si O Si O O O Si O O O Si O O Si Si O O O O O O Hf O O Hf O Hf O Hf O O Hf O O O O O O Hf O O Hf Hf O O Hf O Hf O O O O O O Hf Hf Hf O Hf O Hf Hf O Hf O O O O Hf O O O Hf Hf O O Hf O O O Hf O O Hf O O O Hf O O O O O Sr Lu O Sr Sr O O Lu O O O O Lu O Lu Sr", "tags": "111010011110011110000000011011011100110100001000111110100110100100001011222122221211212122112121111122112111112221121122112212211222121112221221111111111111111111", "positions_angstrom": [[2.311, 8.224, 9.356], [8.011, 7.204, 11.938], [6.08, 6.287, 8.868], [5.727, 4.44, 7.302], [4.311, 8.334, 14.262], [9.86, 3.636, 5.902], [4.069, 10.345, 7.641], [7.62, 7.844, 10.485], [10.393, 10.459, 11.22], [6.961, 3.974, 9.724], [4.501, 6.971, 10.565], [3.89, 1.062, 5.298], [5.192, 7.603, 6.086], [5.83, 2.246, 11.049], [1.03, 5.954, 10.374], [3.193, 5.748, 8.856], [1.854, 6.598, 9.151], [2.062, 2.992, 5.651], [9.553, 6.292, 6.06], [6.739, 4.906, 8.46], [4.602, 10.347, 6.096], [10.162, 10.208, 6.528], [0.714, 2.523, 7.838], [4.682, 3.587, 5.214], [3.867, 2.398, 7.557], [8.059, 8.166, 13.233], [4.048, 0.915, 16.052], [0.279, 1.008, 5.731], [8.887, 2.305, 9.018], [8.479, 8.652, 9.376], [3.622, 2.554, 5.937], [3.858, 9.568, 11.247], [3.241, 1.092, 13.073], [4.294, 0.044, 12.455], [6.201, 0.14, 6.263], [4.479, 6.776, 8.93], [2.601, 9.617, 10.23], [0.317, 1.363, 10.376], [4.22, 1.172, 8.583], [4.98, 3.514, 11.482], [7.399, 4.626, 5.326], [4.439, 8.884, 5.388], [8.222, 4.952, 7.773], [5.248, 6.187, 5.292], [5.422, 1.6, 9.561], [1.017, 6.368, 7.768], [5.783, 4.693, 5.71], [9.318, 7.638, 8.396], [9.549, 6.656, 11.843], [10.437, 5.368, 11.438], [2.909, 0.6, 9.524], [5.183, 10.27, 16.276], [1.299, 9.687, 11.189], [8.778, 4.847, 6.227], [5.612, 0.958, 12.062], [7.301, 9.563, 6.766], [8.658, 9.953, 5.987], [9.92, 0.453, 12.652], [4.864, 6.817, 14.062], [10.303, 7.266, 7.152], [7.506, 2.286, 11.303], [10.142, 0.188, 8.082], [4.367, 7.405, 7.457], [8.312, 3.219, 10.219], [7.586, 9.566, 8.368], [0.325, 8.695, 6.498], [10.347, 1.604, 8.85], [0.586, 2.57, 6.223], [9.472, 4.205, 10.724], [6.732, 8.081, 6.363], [9.302, 9.65, 10.362], [5.134, 9.529, 13.455], [8.755, 9.413, 21.771], [5.255, 6.691, 21.971], [1.756, 8.165, 23.356], [3.474, 8.078, 19.92], [3.497, 1.769, 23.78], [0.002, 0.328, 22.25], [5.248, 4.161, 21.774], [0.002, 5.577, 22.257], [8.745, 7.745, 17.915], [5.257, 8.164, 23.361], [3.502, 5.374, 20.12], [6.985, 5.004, 19.989], [7.003, 0.327, 22.258], [0.009, 8.05, 19.8], [7.001, 1.766, 23.785], [9.055, 10.449, 18.059], [0.005, 9.46, 23.724], [1.753, 6.69, 21.968], [4.694, 8.805, 15.806], [8.867, 4.0, 19.667], [1.752, 1.441, 21.964], [1.295, 2.906, 17.772], [8.749, 2.913, 23.361], [1.774, 9.272, 19.619], [8.673, 2.504, 18.352], [1.799, 3.216, 14.813], [5.096, 3.99, 19.634], [3.562, 0.066, 20.062], [1.75, 2.912, 23.358], [7.008, 9.46, 23.734], [3.151, 6.25, 16.298], [8.808, 5.27, 18.153], [3.505, 7.02, 23.78], [7.02, 0.006, 19.992], [1.766, 7.896, 18.027], [1.69, 3.931, 19.708], [10.472, 1.354, 18.564], [4.945, 5.423, 15.749], [0.002, 1.766, 23.781], [3.503, 5.577, 22.255], [8.754, 6.691, 21.97], [1.821, 4.434, 16.375], [3.473, 6.671, 18.448], [8.752, 1.444, 21.968], [10.437, 6.582, 18.316], [5.15, 5.25, 18.063], [3.507, 9.463, 23.732], [0.006, 7.018, 23.785], [10.458, 5.334, 20.089], [8.771, 9.113, 19.59], [5.26, 9.411, 21.775], [5.253, 1.44, 21.971], [3.349, 2.86, 19.738], [8.756, 8.164, 23.358], [7.002, 5.576, 22.259], [5.649, 2.421, 18.608], [2.781, 8.506, 13.944], [3.502, 0.327, 22.254], [6.993, 4.209, 23.735], [1.759, 9.412, 21.771], [1.662, 0.206, 18.132], [5.249, 2.915, 23.36], [0.028, 0.075, 20.159], [6.817, 6.079, 16.228], [5.295, 9.104, 19.672], [8.744, 4.163, 21.777], [7.007, 7.017, 23.786], [1.75, 4.162, 21.774], [7.026, 6.496, 18.253], [10.495, 4.209, 23.731], [3.498, 4.212, 23.732], [0.051, 2.759, 20.054], [5.203, 10.281, 17.948], [6.66, 0.313, 15.9], [8.666, 6.11, 14.674], [5.098, 5.576, 12.125], [7.074, 7.928, 19.841], [1.048, 2.401, 12.683], [7.584, 10.46, 13.414], [1.753, 5.361, 18.308], [7.123, 5.906, 12.312], [7.154, 1.044, 18.021], [3.746, 3.749, 16.49], [0.536, 4.698, 12.732], [0.286, 6.009, 16.227], [5.261, 7.674, 18.179], [3.57, 1.382, 18.241], [5.022, 4.218, 14.198], [3.794, 2.532, 14.667], [1.44, 8.172, 15.683]]}, "structure_after_r2SCAN": {"cell_angstrom": [10.5, 10.5, 29.0], "elements": "O Si O O Si O O O Si O O O Si Si O O Si O O Si Si Si O O O O O O O Si Si O O Si O Si Si O Si O O O O O O O Si O O Si O Si O Si O Si O O O Si O O O Si O O Si Si O O O O O O Hf O O Hf O Hf O Hf O O Hf O O O O O O Hf O O Hf Hf O O Hf O Hf O O O O O O Hf Hf Hf O Hf O Hf Hf O Hf O O O O Hf O O O Hf Hf O O Hf O O O Hf O O Hf O O O Hf O O O O O Sr Lu O Sr Sr O O Lu O O O O Lu O Lu Sr", "tags": "111010011110011110000000011011011100110100001000111110100110100100001011222122221211212122112121111122112111112221121122112212211222121112221221111111111111111111", "positions_angstrom": [[2.32, 8.152, 9.334], [8.103, 7.183, 11.791], [6.096, 6.295, 8.864], [5.727, 4.44, 7.302], [4.448, 8.146, 14.046], [9.86, 3.636, 5.902], [4.069, 10.345, 7.641], [7.518, 7.994, 10.492], [10.462, 10.449, 11.194], [6.949, 3.969, 9.725], [4.497, 6.913, 10.562], [3.89, 1.062, 5.298], [5.192, 7.603, 6.086], [5.83, 2.174, 11.026], [1.183, 5.716, 10.361], [3.239, 5.704, 8.791], [1.889, 6.516, 9.134], [2.062, 2.992, 5.651], [9.553, 6.292, 6.06], [6.739, 4.906, 8.46], [4.602, 10.347, 6.096], [10.162, 10.208, 6.528], [0.714, 2.523, 7.838], [4.682, 3.587, 5.214], [3.867, 2.398, 7.557], [8.318, 8.011, 13.155], [4.314, 0.843, 15.689], [0.279, 1.008, 5.731], [8.86, 2.249, 8.998], [8.483, 8.671, 9.373], [3.622, 2.554, 5.937], [3.95, 9.506, 11.066], [3.233, 0.907, 12.951], [4.334, -0.088, 12.338], [6.201, 0.14, 6.263], [4.479, 6.776, 8.93], [2.624, 9.579, 10.153], [0.358, 1.36, 10.354], [4.22, 1.172, 8.583], [4.898, 3.388, 11.463], [7.399, 4.626, 5.326], [4.439, 8.884, 5.388], [8.222, 4.952, 7.773], [5.248, 6.187, 5.292], [5.456, 1.556, 9.531], [1.017, 6.368, 7.768], [5.783, 4.693, 5.71], [9.318, 7.638, 8.396], [9.592, 6.762, 11.258], [10.395, 5.368, 11.302], [2.891, 0.603, 9.495], [5.377, 10.149, 15.968], [1.345, 9.648, 11.141], [8.778, 4.847, 6.227], [5.629, 0.907, 12.051], [7.301, 9.563, 6.766], [8.658, 9.953, 5.987], [10.027, 0.471, 12.63], [5.125, 6.685, 13.889], [10.303, 7.266, 7.152], [7.497, 2.261, 11.281], [10.142, 0.188, 8.082], [4.367, 7.405, 7.457], [8.297, 3.183, 10.184], [7.586, 9.566, 8.368], [0.325, 8.695, 6.498], [10.347, 1.604, 8.85], [0.586, 2.57, 6.223], [9.527, 4.108, 10.637], [6.732, 8.081, 6.363], [9.329, 9.668, 10.362], [5.236, 9.362, 13.246], [9.043, 9.331, 21.444], [5.544, 6.608, 21.644], [2.044, 8.082, 23.029], [3.766, 8.018, 19.615], [3.785, 1.687, 23.453], [0.29, 0.246, 21.923], [5.537, 4.079, 21.447], [0.29, 5.495, 21.93], [9.032, 7.669, 17.641], [5.546, 8.082, 23.034], [3.803, 5.3, 19.811], [7.279, 4.934, 19.671], [7.291, 0.244, 21.93], [0.306, 7.992, 19.496], [7.289, 1.684, 23.458], [9.35, 10.367, 17.695], [0.294, 9.378, 23.396], [2.041, 6.608, 21.642], [4.744, 8.705, 15.583], [9.152, 3.92, 19.335], [2.04, 1.358, 21.637], [1.539, 2.853, 17.418], [9.038, 2.831, 23.034], [2.075, 9.221, 19.297], [8.937, 2.417, 18.031], [2.162, 3.394, 14.376], [5.382, 3.9, 19.319], [3.827, 0.016, 19.734], [2.038, 2.83, 23.031], [7.297, 9.378, 23.407], [3.471, 6.133, 16.039], [9.122, 5.184, 17.828], [3.793, 6.938, 23.453], [7.31, -0.053, 19.647], [2.068, 7.829, 17.741], [1.964, 3.85, 19.384], [10.749, 1.289, 18.226], [5.287, 5.288, 15.549], [0.29, 1.683, 23.454], [3.791, 5.495, 21.928], [9.042, 6.609, 21.642], [2.142, 4.444, 16.061], [3.767, 6.602, 18.157], [9.04, 1.361, 21.641], [10.745, 6.518, 18.026], [5.429, 5.158, 17.764], [3.796, 9.38, 23.405], [0.295, 6.936, 23.458], [10.745, 5.25, 19.776], [9.065, 9.047, 19.265], [5.549, 9.329, 21.448], [5.541, 1.357, 21.644], [3.629, 2.801, 19.388], [9.044, 8.082, 23.031], [7.29, 5.494, 21.932], [5.947, 2.35, 18.278], [2.928, 8.205, 13.66], [3.79, 0.244, 21.927], [7.281, 4.126, 23.408], [2.047, 9.329, 21.444], [1.936, 0.132, 17.773], [5.538, 2.832, 23.033], [0.306, 0.014, 19.822], [7.126, 5.991, 15.992], [5.576, 9.036, 19.354], [9.032, 4.081, 21.45], [7.295, 6.934, 23.459], [2.038, 4.079, 21.448], [7.333, 6.424, 17.985], [10.783, 4.126, 23.404], [3.786, 4.129, 23.405], [0.332, 2.676, 19.725], [5.426, 10.212, 17.63], [6.879, 0.107, 15.579], [9.029, 5.955, 14.477], [5.279, 5.483, 12.007], [7.366, 7.873, 19.554], [1.065, 2.522, 12.508], [7.689, 10.301, 13.176], [2.05, 5.297, 18.017], [7.311, 5.818, 12.106], [7.422, 0.941, 17.675], [4.013, 3.59, 16.212], [0.178, 4.838, 12.778], [0.604, 6.03, 15.968], [5.566, 7.594, 17.888], [3.832, 1.355, 17.861], [5.491, 4.083, 14.017], [4.086, 2.494, 14.297], [1.63, 8.339, 15.465]]}, "run_times": ["melt and quench of 2 cells with the learned potential PET-MAD, 64 runs (162 atoms): 1,963 to 6,374 s each on 4 vCPUs (AMD EPYC, Intel Xeon).", "r²SCAN relaxation, 128 runs (162 atoms): 132 to 959 s each on 16 vCPUs (AMD EPYC, Intel Xeon).", "HSE06 single point, 4 runs (162 atoms): 443 to 1,154 s each on 16 vCPUs (AMD EPYC, Intel Xeon)."]}